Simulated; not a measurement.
{"formula": "Sb2Te3", "space_group": "R-3m", "property": "point defect", "of": {"defect": "Mg on Sb's site"}, "method": {"name": "DD-RSH-CAM supercell at one k-point, with the atoms relaxed from where r²SCAN+rVV10 left them after a search in PBEsol, and corrected for its size, with r²SCAN+rVV10's changes of energy in a larger supercell of 95 atoms", "program": "VASP 6.6.1, with our DFT code for the band gap and the permittivities, and pydefect 0.10.1 for the correction", "known_error": "Four deep acceptors' levels were 0.4 to 1.2 eV deeper than measured; those tests had no larger supercell and no relaxation in the hybrid."}, "notes": ["Those differ slightly, which adds to the error of any difference between the runs, and can by itself fail a check.", "Only the nearest neighbours are listed, so longer bonds may be left out.", "A shallow level's depth isn't the hybrid's own, since the model takes its mass and permittivity from the study in r²SCAN.", "The remaining notes are on the crystal's structure and ground state.", "The ground state's two gaps alone don't show whether spin–orbit coupling has inverted the bands.", "Without spin–orbit coupling, a narrow gap in r²SCAN+rVV10 of a compound of Sb, Te, Hg or Tl can be too wide as well as too narrow.", "With spin–orbit coupling a gap in r²SCAN+rVV10 is usually too narrow, unless the bands are inverted, so it needn't be nearer the real one than the gap without."], "caution": "Some of these results are doubtful; see the notes after them.", "values": {"host_band_gap_eV": 0.3, "stable_charges": [0, -1], "transition_levels": [{"charges": "0/-1", "above_valence_band_eV": 0.0, "below_conduction_band_eV": 0.3, "kind": "shallow acceptor"}]}, "structure": {"cell": {"a": 4.284, "c": 30.999}, "sites": [["Sb", "6c", 0, 0, 0.3971], ["Te", "3a", 0, 0, 0], ["Te", "6c", 0, 0, 0.2148]], "relaxed_in": "r²SCAN+rVV10", "starting_structure": "a measured one from the Crystallography Open Database"}, "ground_state": {"method": "r²SCAN+rVV10", "program": "our DFT code", "energy_above_hull_meV_per_atom": 0, "magnetic_order": "none"}, "notes_on_the_results": {"notes": ["Charges from +1 to −1 were calculated, in a supercell of 50 atoms whose images lie 11.3 Å apart. There, at one mean-value k-point, away from Γ, VASP relaxed twelve defect structures with PBEsol, and then, with r²SCAN+rVV10, the best at each charge that the defect held. A relaxation stops, often at its first step in the second functional, once it is predicted to gain under 4 meV more in the first or 8 meV in the second, and that gain is counted. One that runs out of steps may have up to 50 meV left. The size correction (after Kumagai and Oba) uses a static permittivity of 26 to over 200 by axis, from our DFT code's perturbation theory with r²SCAN. That functional gives this crystal a direct gap of only 0.31 eV, so the permittivity is a rough one, from a coarse k-mesh that avoids the points of high symmetry.", "VASP then relaxed the perfect cell and two of the defect's structures in DD-RSH-CAM, on the same lattice but without dispersion forces. The perfect cell's atoms moved by up to 0.05 Å, which gained 0.08 eV, and the defect's structures were given the same moves beforehand. The valence-band top is the perfect cell's highest level, moved by r²SCAN's step from its k-point to the true top. The gap of 0.30 eV is DD-RSH-CAM's by our DFT code on r²SCAN's structure, plus the 0.01 eV by which relaxing widened it at the cell's k-point. These values leave out spin–orbit coupling, which narrows the ground state's gap by 0.20 eV. DD-RSH-CAM's share of exact exchange falls from 100% at short range to 3% at long range, which is the inverse of the crystal's electronic permittivity, and is half way between at 0.4 Å.", "With r²SCAN+rVV10, VASP also relaxed the states that are stable or nearly so in a larger supercell, of 95 atoms whose images lie 14.9 Å apart, and corrected them likewise. That changed their energies by −0.06 eV at −1. DD-RSH-CAM wasn't run in that cell, and its energies at those charges are given the same changes.", "As the Fermi level rises through the gap, the defect's charge goes from 0 to −1. (0/−1) is shallow: no deeper state of its hole was found, and a hydrogen-like model with a calculated band mass of 0.14 free-electron masses binds it by under 0.01 eV. No positive state was found to be stable in the gap.", "Counting from the valence-band top, the study from r²SCAN+rVV10's energies, in HSE06's gap of 0.4 eV, has (0/−1) shallow, under 0.01 eV from the valence-band top by a hydrogen-like model.", "At a charge of −1, it has 6 Te at 2.93 to 3.06 Å, where Sb had 6 Te at 2.99 to 3.15 Å.", "In DD-RSH-CAM some of the charge is in a band at a charge of 0, so that state is left out.", "The defect's own relaxation in DD-RSH-CAM gained 0.01 eV at −1.", "These further numbers aren't settled. A state at a charge of 0 isn't counted, since some of the charge is in a band. If it is counted, then by DD-RSH-CAM's own states, at 0 and −1, (0/−1) lies 0.28 eV inside the valence band. The energy of so spread a hole depends on the cell. At its one k-point, the perfect crystal's highest filled level lies 0.29 eV below the valence-band top, and the hole gains up to 0.05 eV by exchange with itself.", "The remaining notes are on the crystal's structure and ground state.", "Learned potentials relaxed some other structures of this formula and put them higher, and DFT didn't calculate them, so one may still be lower."]}, "run_times": {"this_property": ["Our DFT code, r²SCAN DFPT permittivity and Born charges with their ground state (5 atoms, 338 k-points, further k-points of its own for the field's response): 1.8 min on 16 vCPUs (Intel Xeon).", "Our DFT code, RPA@r²SCAN dielectric matrix at one q-point with its ground state (5 atoms, 4 k-points, 685 empty bands, 150 eV screening cutoff): 7 s on 16 vCPUs (AMD EPYC).", "Our DFT code, DD-RSH-CAM single point (5 atoms, 100 k-points): 27 s on 16 vCPUs (AMD EPYC).", "Our DFT code, DD-RSH-CAM's screened stand-in single point with band energies, 4 runs (5 atoms, 100 k-points): from 44 s (bands at 3 k-points) to 89 s (bands at 8 k-points) on 16 vCPUs (AMD EPYC), summing to 3.9 min.", "Our DFT code, r²SCAN single point, 2 runs (5 atoms): 3 s (64 k-points) and 5 s (338 k-points) on 4 vCPUs (AMD EPYC 9R45).", "Our DFT code, r²SCAN single point with band energies (5 atoms, 169 k-points, bands at 88 k-points): 3 s on 16 vCPUs (Intel Xeon).", "Our DFT code, r²SCAN single point with band energies, 4 runs (5 atoms): from 3 s (121 k-points, bands at 4 k-points) to 5 s (169 k-points, bands at 23 k-points) on 4 vCPUs, summing to 16 s.", "Our DFT code, HSE06 single point with band energies (5 atoms, 100 k-points, bands at 8 k-points): 64 s on 16 vCPUs (AMD EPYC).", "Our DFT code, r²SCAN DFPT permittivity and Born charges with their ground state (5 atoms, 50 k-points): 73 s on 4 vCPUs (AMD EPYC).", "Our DFT code, r²SCAN DFPT Γ-point phonons with their ground state (5 atoms, 50 k-points): 2.5 min on 4 vCPUs (AMD EPYC).", "pydefect, finite-size charge corrections, 13 runs: 2 to 4 s each on 4 vCPUs, summing to 33 s.", "Its runs, timed or not, include those on the perfect crystal, and the semilocal search for the defect's structures."]}}